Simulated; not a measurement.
{"formula": "KHC5O4S2", "space_group": "P2_1/c", "property": "effective masses", "method": {"name": "r²SCAN+rVV10 without spin–orbit coupling or phonons, as the bare bands' conductivity masses, averaged over each edge's carriers at 300 K", "program": "The DFT code and BoltzTraP2 26.3.1"}, "notes": ["A carrier's mass is the harmonic mean over directions.", "The distance to the next band is the least at one k-point, among the states within 0.1 eV of the edge.", "A density-of-states mass gives the effective density of states at 300 K, and can lie under the conductivity mass where a band isn't parabolic.", "Values are capped at 50 mₑ. A heavier mass is only rough, and the interpolation's noise can make it far too light.", "Coordinates of k are in the reciprocal axes of the conventional cell."], "caution": "Some of these results are doubtful; see the notes after them.", "values": {"electron_mass_mₑ": 3.8, "electron_masses_by_direction_mₑ": {"along b": 1.4, "along a": 19, "normal to the ab plane": "over 50"}, "electron_density_of_states_mass_mₑ": 5.6, "effective_density_of_conduction_states_at_300_K_per_cm3": 3.3e+20, "conduction_bottom_at": "Γ", "distance_to_the_next_conduction_band_eV": 0.0, "hole_mass_mₑ": 13, "hole_masses_by_direction_mₑ": {"along b": 4.6, "along c": "over 50", "normal to the bc plane": "over 50"}, "hole_density_of_states_mass_mₑ": 10, "effective_density_of_valence_states_at_300_K_per_cm3": 8e+20, "valence_top_at": "zone-boundary point k = (0.5, 0, 0)", "distance_to_the_next_valence_band_eV": 0.0}, "structure": {"cell": {"a": 8.82, "b": 3.884, "c": 23.559, "beta": 109.11}, "sites": [["K", "4e", 0.0815, 0.0369, 0.1837], ["H", "4e", 0.4664, 0.7475, 0.7952], ["C", "4e", 0.2657, 0.5458, 0.8183], ["C", "4e", 0.3433, 0.0276, 0.6468], ["C", "4e", 0.3905, 0.1014, 0.372], ["C", "4e", 0.4474, 0.609, 0.1137], ["C", "4e", 0.4941, 0.0804, 0.9739], ["O", "4e", 0.1235, 0.0342, 0.3113], ["O", "4e", 0.1996, 0.5477, 0.1285], ["O", "4e", 0.3074, 0.7412, 0.7827], ["O", "4e", 0.4042, 0.2259, 0.6931], ["S", "4e", 0.3091, 0.2027, 0.9218], ["S", "4e", 0.3378, 0.6848, 0.5472]], "relaxed_in": "r²SCAN+rVV10", "starting_structure": "a calculated one from the Materials Cloud three-dimensional crystals database, as copied in the data set Massive Atomic Diversity"}, "ground_state": {"method": "r²SCAN+rVV10", "program": "dft", "energy_above_hull_meV_per_atom": 195, "magnetic_order": "none"}, "notes_on_the_results": {"notes": ["Electrons, whose edge lies at Γ: 1.41 mₑ along b, 19.0 along a and 54 normal to the ab plane, with a harmonic mean of 3.85. Their density-of-states mass, with all bands and valleys, is 5.57 mₑ. Two bands meet at the edge, to within 5 meV.", "The valence band comes within 0.02 eV of its top at Γ too.", "Holes, whose edge lies at the zone-boundary point k = (0.5, 0, 0): 4.60 mₑ along b, 69 along c and 1200 normal to the bc plane, with a harmonic mean of 12.9. Their band comes within 0.02 eV of that edge at Γ, where the gap counts as direct. Their density-of-states mass, with all bands and valleys, is 10.0 mₑ. At the edge's own wavevector, the next band lies 0.02 eV lower. Among the states within 0.1 eV of the edge, that vertical distance falls to zero.", "The gap of these bands, 0.99 eV, is well under HSE06's with spin–orbit coupling, 1.65, so their edges may be other states than the real ones, or have other shapes.", "The remaining notes are on the crystal's structure and ground state.", "At its size, the gap in r²SCAN+rVV10 is typically 20 to 40% too narrow, by our tests, and can be under half the real one."], "on_the_method": {"known_error": "We have no test on bands as narrow as its electrons' and holes', whose masses depend strongly on the functional, and whose real carriers often hop as small polarons."}}, "run_times": {"this_property": ["r²SCAN+rVV10 single point with band energies, 6 runs (52 atoms, 36 k-points): from 36 s (bands at 2 k-points) to 3.2 min (bands at 168 k-points) on 16 vCPUs (Intel Xeon), summing to 10 min.", "BoltzTraP2, band interpolation and Boltzmann transport (52 atoms, 6 bands, 260 irreducible k-points): 3 s on 4 vCPUs (AMD EPYC).", "Together these used 2.8 vCPU-hours."]}}